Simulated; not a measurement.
{"formula": "TeO2", "space_group": "P2_12_12_1", "property": "point defect", "of": {"defect": "S on O's site", "site": ["O", "4a", 0.1712, 0.2464, 0.2246]}, "method": {"name": "r²SCAN supercell at one k-point, searched from several starting structures in PBEsol, relaxed in VASP, given its energies by single points in our DFT code, corrected for its size, and set against HSE06's band edges", "program": "VASP 6.6.1 for the supercells' structures, with our DFT code for their energies, our DFT code for the band edges and the permittivity, and pydefect 0.10.1 for the correction", "known_error": "This sort of defect wasn't checked systematically, but donors' levels deeper than 0.1 eV were 0.4 eV from measured ones on average, and anion vacancies' 0.6 eV; formation energies were 0.5 eV off for Schottky and Frenkel pairs, nearly all in halides, and a like calculation of neutral oxygen vacancies was 0.8 eV off. All those tests but the oxygen vacancies' had VASP's energies for the supercells, and not our DFT code's. The cells weren't relaxed again in our DFT code, which would usually change the energies only slightly."}, "notes": ["An electron that might trap itself beside it wasn't sought. Only the nearest neighbours are listed, so longer bonds may be left out. HSE06 often makes so wide a gap too narrow, by a few tenths of an eV or, in the widest, by over 2 eV, so levels may lie further from one edge or both than is given, and one just inside the true gap may be missed. The edges' error also passes into the formation energies of charged states, and of those with a shallow or localised carrier.", "The remaining notes are on the crystal's structure and ground state.", "The gap in r²SCAN is typically 20 to 30% too narrow, by our tests.", "With spin–orbit coupling a gap in r²SCAN is usually too narrow, so it needn't be nearer the real one than the gap without."], "caution": "Some of these results are doubtful; see the notes after them.", "values": {"host_band_gap_eV": 4.25, "stable_charges": [3, 2, 0], "further_charges_may_be_stable": true, "transition_levels": [{"charges": "+3/+2", "above_valence_band_eV": 1.05, "below_conduction_band_eV": 3.2}, {"charges": "+2/0", "above_valence_band_eV": 1.39, "below_conduction_band_eV": 2.86}], "formation_energy_with_fermi_level_at_valence_band_top_eV": {"+3": -2.09, "+2": null, "0": 1.74}, "formation_energy_with_fermi_level_in_mid_gap_eV": 1.74, "growth_for_these_energies": {"favours_the_defect": "most", "chemical_potentials_from_elements_at_0_K_eV": {"S": -1.03, "O": -1.59}, "in_equilibrium_with": ["elemental Te", "solid Te₂SO₇ from the Materials Project"]}, "unpaired_electrons": {"+3": 1, "+2": null, "0": 0}}, "structure": {"cell": {"a": 4.433, "b": 4.882, "c": 8.785}, "sites": [["Te", "4a", 0.1184, 0.0321, 0.3975], ["O", "4a", 0.1712, 0.2464, 0.2246], ["O", "4a", 0.2252, 0.3572, 0.5397]], "relaxed_in": "r²SCAN", "starting_structure": "a measured one from the Crystallography Open Database"}, "ground_state": {"method": "r²SCAN", "program": "our DFT code", "energy_above_hull_meV_per_atom": 0, "magnetic_order": "none"}, "notes_on_the_results": {"notes": ["Charges from +4 to −2 were calculated, in a supercell of 48 atoms whose images lie 9.8 Å apart. There, at one mean-value k-point, away from Γ, VASP relaxed 23 defect structures with PBEsol, and then, with r²SCAN, the best at each charge that the defect held. A relaxation stops, often at its first step in the second functional, once it is predicted to gain under 4 meV more in the first or 8 meV in the second, and that gain is counted. One that runs out of steps may have up to 50 meV left. The size correction (after Kumagai and Oba) uses a static permittivity of 11 to 22 by axis. Of two sites it is on the one that is lowest at a charge of 0, by 0.56 eV in PBEsol. Its other charges were started only there, and on another site its levels may differ.", "Aligned by the mean electrostatic potential, HSE06's valence-band top lies 0.50 eV below r²SCAN's, and its conduction-band bottom 0.28 eV above r²SCAN's, whose gap is 3.46 eV with the supercell's settings. These values leave out spin–orbit coupling, which narrows the ground state's gap by 0.13 eV. Unless it is said below, a deep level stays put while those edges move, so its depth changes by that edge's shift.", "The formation energies and levels are from single points in our DFT code with r²SCAN, at the same k-point, on the structures that VASP relaxed: the perfect cell's and the defect's at charges of +4, +3, +2, +1, 0, −1 and −2, and also as the trapped hole distorts it. The elements' energies are our DFT code's too, as the chemical potentials are. The structures, the spins, the orbitals that decide which states count and the relaxation that follows a capture are VASP's. So are r²SCAN's own gap and band edges above.", "The level (+2/0) takes more than one electron at once (negative U), and there the charge +1 lies 0.49 eV higher with its hole self-trapped (and its self-interaction taken out).", "At a charge of 0, it has 2 Te at 2.30 to 2.68 Å and 1 O at 2.63 Å, where O had 2 Te at 1.86 to 2.18 Å and 1 O at 2.57 Å, and lies 0.5 Å off the site. At a charge of +2, it has 1 O at 1.63 Å, where O had 2 Te at 1.86 to 2.18 Å, and lies 0.7 Å off the site, and one O atom has moved 1.3 Å towards the defect's site. At a charge of −2, it has 2 Te at 2.36 to 2.57 Å and 1 O at 2.68 Å, where O had 2 Te at 1.86 to 2.18 Å and 1 O at 2.57 Å, and lies 0.5 Å off the site, and one O atom has moved 0.8 Å off its site. At a charge of +3, with one unpaired electron and 78% of the atoms' spin on one S and one O, it has 1 O at 1.52 Å, where O had 2 Te at 1.86 to 2.18 Å, and lies 0.8 Å off the site, and one O atom has moved 1.4 Å towards the defect's site.", "The following capture's numbers are only for information, and aren't settled, since the energy of one of its two charges isn't. At a charge of −2 the defect can capture a hole from the valence-band top, which frees 3.18 eV. The atoms then move, by 4.7 amu^½ Å in mass-weighted distance, and give 0.81 eV to phonons, so the emission peaks at 2.36 eV. Of that relaxation, 0.25 eV is the correction for the cell's size, mostly for the ions' polarisation beyond it. The motion and its forces are only those within the cell. By the forces that set off that motion, the phonons' mean energy is 34 meV, and so the Huang–Rhys factor is 24. That makes the band 0.39 eV wide at half its height in the cold, and 0.52 eV at 300 K. The two states' parabolas cross 1.7 eV up, which is the classical barrier to capture without light. Any error in HSE06's gap passes into these energies. This capture is at the level (−1/−2), 3.18 eV above the valence-band top and 1.07 eV below the conduction-band bottom. That isn't among the levels above, since the state at a charge of −1 misses being stable by 0.31 eV where it comes nearest. In that state, with one unpaired electron and 69% of the atoms' spin on one Te and one O, it has 2 Te at 2.33 to 2.62 Å and 1 O at 2.66 Å, where O had 2 Te at 1.86 to 2.18 Å and 1 O at 2.57 Å, and lies 0.4 Å off the site.", "A state at a charge of +4 isn't counted, since this method can't put a further, loosely held hole on the same footing as the trapped first one.", "At a charge of −2, but for the move of the conduction-band bottom to HSE06's, electrons are bound hardly more deeply than in the perfect crystal, if at all, and may lie on the host. So that charge isn't counted. Whether a charge more negative than 0 is stable isn't known, since that turns on an energy that this method can't give.", "These numbers aren't settled, and are only for information. With the Fermi level at the valence-band top, the formation energy came out at 5.53 eV at a charge of −1 and 8.71 eV at −2. Counted from the valence-band top, the runs put the level (0/−2) at 3.48 eV.", "With the Fermi level at the valence-band top, the formation energy is 0.84 eV at a charge of +1. By these runs that charge is never stable.", "O₂ is taken as no richer than at 1000 K and 1 bar, and all else is at 0 K. With the Fermi level near enough to the valence-band top its energy is below zero, so it would form until it had pushed the Fermi level back.", "With two or more holes, this defect may have a lower structure than the search found, since the atoms around it can then bond or move in more ways than were tried. So the values that this is likeliest to change aren't given, and the others are for the structures that were found."]}, "run_times": {"this_property": ["Our DFT code, r²SCAN single point, 10 runs: from 8 s (12 atoms, 48 k-points) to 34 s (48 atoms, 1 k-point, spin-polarised, charged cell) on 4 vCPUs, summing to 3.7 min.", "Our DFT code, HSE06 single point with band energies (12 atoms, 32 k-points, bands at 4 k-points): 43 s on 16 vCPUs (AMD EPYC).", "Our DFT code, r²SCAN single point with band energies, 2 runs (12 atoms, 108 k-points): 9 s (bands at 4 k-points) and 19 s (bands at 14 k-points) on 4 vCPUs.", "Our DFT code, r²SCAN DFPT Γ-point phonons, permittivity and Born charges with their ground state (12 atoms, 48 k-points, further k-points of its own for the field's response): 21 s on 16 vCPUs (AMD EPYC).", "pydefect, finite-size charge corrections, 33 runs: 2 to 3 s each on 4 vCPUs, summing to 75 s.", "Its runs, timed or not, include those on the perfect crystal, and any on an element, but not those behind its hull of competing phases."]}}